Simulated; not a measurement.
{"material": "amorphous SiO₂/largely crystalline HfO₂ with an oxide layer of Lu, at 3.6×10¹⁴ cations/cm²", "family": "thinner and thicker dipole layers between amorphous silica and largely crystalline hafnia", "design": {"dopant": "Lu", "codopant": null, "share": 50, "cations": 4}, "added_cations_1e14_per_cm2": {"Lu": 3.63}, "method": "Learned potentials made this structure. NEP89 quenched the two films, and PET-MAD relaxed them, and then, with every mass set to 25 u, melted the middle of the stack at 5000 K, held it at 3200 K for 4.5 ps, cooled it to 1400 K in 9 ps and then to 100 K, and relaxed it. r²SCAN at 500 eV (PAW, Γ point, dipole correction) then relaxed it for up to 12 steps, towards 0.12 eV/Å. Atoms tagged 0 stayed where the potentials put them, and those tagged 2 moved as one body. The undoped stacks' and crystalline oxides' values were calculated beforehand in the DFT code, with the same PAW files. A threshold shift is the vacuum step of a blank, which is the same stack with a layer of HfO₂, less this stack's. The blank's layer has as many cations as this one. What HSE06 adds to the blank is taken from a blank with eight. No cell was tested for whether bonds still join the silica to the hafnia.", "check_against_measurements": "At this dose the method failed its check. With La, Al and Y, mean shifts from the blank were 0.165 V off, where predicting no shift gives 0.166, though the three came out in the measured order. From the stack with no layer, which wasn't the check's zero, they were 0.05 V off. The measured values were interpolated or scaled from other doses, and the other elements and quantities are unchecked at this one. No measured shift was compared for Lu.", "limits": "There is no silicon channel, gate metal or fixed charge, and the layer was put at the interface by hand. The potentials have no explicit long-range electrostatics. PET-MAD's energies favour large dipoles more than r²SCAN's do, so it probably exaggerates differences between layers. The slab's free faces can set its gap. The melt's height is fixed by an assumed volume for each oxide, which the added thickness mostly repeats.", "note": "This is one small glass. Its step scatters from glass to glass by 0.6 to 1.2 V, depending on the layer, so only the mean of many is a prediction. A state's shares are as the DFT code divides it among the atoms, and another division would give other shares.", "zero_of_the_shifts": "The blank only adds HfO₂ to HfO₂, which should shift nothing, yet its vacuum step lies 0.21 ± 0.05 V from that of the stack with no layer, for an unknown cause. So the zero of these shifts is unsure by about that much, and those from the blank were mostly more negative than the measured ones. This layer's mean shift is negative from the blank and positive from the stack with no layer, so the calculation doesn't show which way it moves a threshold.", "threshold_shift_of_all_cells_V": {"mean": -0.047, "standard_error": 0.087, "cells": 128, "mean_from_the_stack_with_no_layer": 0.166}, "r2SCAN": {"vacuum_step_hafnia_less_silica_eV": -1.064, "slab_gap_eV": 3.823, "highest_filled_state_shares": {"Si": 0.0, "O": 0.94, "Hf": 0.06, "Lu": 0.0}, "lowest_empty_state_shares": {"Si": 0.42, "O": 0.55, "Hf": 0.01, "Lu": 0.03}, "threshold_shift_V": -0.522, "largest_force_left_eV_per_angstrom": 0.102, "dopants": {"Lu": {"effective_coordination_number": 4.6, "oxygen_bond_angstrom": 2.179, "share_of_its_oxygens_on_Si": 0.67, "share_of_its_oxygens_on_Hf": 0.47}}, "Si_O_Si_bridges": 39, "oxygens_on_one_Si": 18, "O_O_bonds": 0}, "structure_from_the_learned_potentials": {"cell_angstrom": [10.5, 10.5, 28.0], "elements": "Si Si Si Si O Si O O O O O O O O Si O Si O O O O Si Si O Si O Si Si O Si O Si O O Si O O Si Si O Si O O O Si O Si O O O O O O O O Si O O O Si O O O O O O Si O O O Si O O O O Hf Hf Hf O O Hf O Hf O Hf O O Hf O O Hf Hf O O Hf Hf O O Hf Hf O O O O Hf O O Hf O Hf O O Hf O O O O O O O Hf O O O O Hf Hf O O O O O Hf Hf O O O O O O O O Hf Hf Lu Lu O Lu O O O Lu O O", "tags": "1011010101001010100110011001000000101001000111001101111100101101010111101222222221111221111221211111112211122121212122121112112122111222121222221111111111", "positions_angstrom": [[6.101, 10.072, 11.427], [0.029, 0.477, 6.361], [6.426, 1.654, 13.575], [1.736, 2.755, 9.76], [0.359, 4.674, 5.722], [7.02, 2.34, 10.799], [9.82, 3.483, 7.744], [3.51, 6.024, 14.658], [0.684, 6.24, 7.931], [6.966, 8.775, 11.716], [0.181, 1.954, 5.709], [3.672, 9.9, 8.013], [10.386, 4.768, 14.478], [10.15, 7.222, 5.733], [4.571, 3.86, 9.642], [7.643, 7.976, 5.811], [10.493, 5.713, 9.269], [6.54, 6.491, 7.609], [8.519, 3.264, 5.441], [4.657, 9.953, 10.631], [0.839, 8.872, 11.74], [5.299, 6.483, 8.621], [2.772, 0.63, 7.412], [2.661, 9.543, 17.788], [8.975, 5.403, 13.931], [7.267, 3.893, 7.663], [9.726, 9.904, 8.882], [4.338, 9.662, 17.826], [4.418, 3.445, 8.112], [9.18, 8.419, 6.237], [9.658, 9.838, 5.562], [4.358, 3.107, 6.542], [4.987, 6.878, 5.53], [2.139, 1.494, 8.64], [10.165, 7.618, 15.344], [1.559, 10.446, 6.569], [2.586, 0.272, 13.478], [0.732, 6.16, 6.301], [6.57, 6.749, 6.02], [5.241, 8.001, 9.146], [3.713, 6.039, 6.193], [9.44, 8.628, 7.856], [3.912, 6.239, 7.797], [5.031, 2.194, 14.195], [4.054, 9.063, 9.41], [0.298, 6.948, 10.296], [8.556, 4.02, 8.618], [9.779, 0.637, 7.805], [5.766, 0.233, 12.942], [9.206, 7.102, 14.05], [2.232, 6.563, 5.8], [1.026, 2.076, 11.045], [5.225, 5.35, 9.775], [9.15, 5.041, 12.367], [8.201, 3.084, 9.931], [2.804, 7.298, 15.328], [7.074, 5.351, 5.37], [8.817, 5.601, 8.941], [0.626, 1.376, 16.261], [9.993, 3.36, 6.132], [0.67, 4.251, 9.808], [3.071, 3.577, 10.213], [3.708, 4.437, 5.845], [0.816, 9.51, 9.204], [3.584, 1.677, 6.453], [4.651, 8.161, 18.34], [7.146, 3.866, 6.038], [7.557, 1.279, 14.656], [2.803, 8.172, 9.972], [9.062, 9.857, 10.302], [1.228, 8.365, 10.271], [5.812, 2.971, 5.808], [0.934, 5.581, 18.959], [0.719, 6.729, 22.577], [7.722, 6.729, 22.57], [4.222, 0.11, 21.099], [5.971, 2.775, 22.2], [7.721, 0.112, 21.101], [5.971, 4.245, 20.807], [9.474, 6.774, 20.614], [9.47, 2.774, 22.207], [5.378, 10.459, 16.86], [6.24, 6.864, 18.48], [7.895, 0.175, 19.071], [3.986, 0.177, 14.718], [5.973, 6.773, 20.614], [9.472, 4.245, 20.816], [5.647, 1.781, 18.159], [2.549, 6.865, 16.918], [4.39, 0.248, 19.039], [9.25, 9.56, 18.089], [7.722, 5.36, 21.097], [7.717, 3.922, 22.627], [7.779, 4.797, 14.833], [0.722, 5.362, 21.103], [0.719, 3.29, 15.546], [0.972, 2.797, 18.543], [6.201, 5.836, 16.888], [2.569, 4.202, 18.483], [2.025, 1.16, 17.809], [0.308, 8.115, 18.564], [5.677, 3.115, 16.611], [2.468, 1.526, 20.617], [2.47, 9.498, 20.816], [9.38, 2.061, 18.396], [0.323, 0.283, 18.811], [5.57, 2.919, 10.426], [0.719, 0.112, 21.103], [5.973, 1.522, 20.617], [7.345, 4.204, 16.738], [2.468, 6.776, 20.619], [9.599, 9.982, 13.377], [4.221, 5.361, 21.098], [2.046, 3.441, 13.966], [4.223, 6.727, 22.573], [4.036, 5.522, 19.002], [9.47, 9.497, 20.811], [4.222, 3.92, 22.625], [9.685, 9.08, 15.963], [5.972, 9.494, 20.81], [9.395, 0.616, 15.012], [6.892, 0.748, 10.587], [7.83, 5.426, 18.897], [0.721, 1.48, 22.578], [10.324, 2.052, 13.826], [9.596, 6.416, 18.439], [2.471, 2.774, 22.203], [1.217, 7.622, 14.878], [7.72, 9.171, 22.628], [0.718, 9.172, 22.628], [8.005, 7.918, 18.295], [9.81, 6.525, 16.503], [2.276, 7.625, 18.628], [2.47, 8.024, 22.204], [4.222, 9.169, 22.627], [0.722, 3.922, 22.63], [9.409, 3.538, 16.893], [7.722, 1.479, 22.576], [3.186, 1.214, 16.167], [4.22, 1.478, 22.572], [2.471, 4.247, 20.814], [9.471, 1.525, 20.62], [5.972, 8.023, 22.2], [9.47, 8.023, 22.2], [0.872, 0.378, 12.433], [0.384, 3.727, 12.521], [7.438, 2.755, 18.408], [9.024, 8.508, 11.996], [7.162, 2.539, 12.409], [3.65, 8.716, 15.24], [8.824, 0.722, 16.976], [3.852, 3.954, 14.99], [2.328, 4.035, 16.521], [3.74, 2.592, 18.448]]}, "structure_after_r2SCAN": {"cell_angstrom": [10.5, 10.5, 28.0], "elements": "Si Si Si Si O Si O O O O O O O O Si O Si O O O O Si Si O Si O Si Si O Si O Si O O Si O O Si Si O Si O O O Si O Si O O O O O O O O Si O O O Si O O O O O O Si O O O Si O O O O Hf Hf Hf O O Hf O Hf O Hf O O Hf O O Hf Hf O O Hf Hf O O Hf Hf O O O O Hf O O Hf O Hf O O Hf O O O O O O O Hf O O O O Hf Hf O O O O O Hf Hf O O O O O O O O Hf Hf Lu Lu O Lu O O O Lu O O", "tags": "1011010101001010100110011001000000101001000111001101111100101101010111101222222221111221111221211111112211122121212122121112112122111222121222221111111111", "positions_angstrom": [[6.051, 10.184, 11.432], [0.029, 0.477, 6.361], [6.41, 1.871, 13.5], [1.733, 2.779, 9.709], [0.359, 4.674, 5.722], [7.023, 2.389, 10.76], [9.82, 3.483, 7.744], [3.498, 6.43, 14.351], [0.684, 6.24, 7.931], [6.876, 8.875, 11.76], [0.181, 1.954, 5.709], [3.672, 9.9, 8.013], [10.435, 5.02, 14.257], [10.15, 7.222, 5.733], [4.563, 3.874, 9.634], [7.643, 7.976, 5.811], [10.479, 5.752, 9.272], [6.54, 6.491, 7.609], [8.519, 3.264, 5.441], [4.64, 10.032, 10.598], [0.802, 8.928, 11.741], [5.299, 6.483, 8.621], [2.772, 0.63, 7.412], [2.61, 9.842, 17.511], [9.014, 5.646, 13.75], [7.267, 3.893, 7.663], [9.726, 9.904, 8.882], [4.288, 9.957, 17.478], [4.418, 3.445, 8.112], [9.18, 8.419, 6.237], [9.658, 9.838, 5.562], [4.358, 3.107, 6.542], [4.987, 6.878, 5.53], [2.139, 1.494, 8.64], [10.195, 7.95, 15.136], [1.559, 10.446, 6.569], [2.577, 0.53, 13.275], [0.732, 6.16, 6.301], [6.57, 6.749, 6.02], [5.23, 8.003, 9.154], [3.713, 6.039, 6.193], [9.44, 8.628, 7.856], [3.912, 6.239, 7.797], [5.014, 2.489, 14.029], [4.055, 9.079, 9.418], [0.325, 6.974, 10.285], [8.556, 4.02, 8.618], [9.779, 0.637, 7.805], [5.719, 0.443, 12.902], [9.23, 7.352, 13.88], [2.232, 6.563, 5.8], [0.97, 2.134, 10.956], [5.226, 5.355, 9.775], [9.15, 5.291, 12.182], [8.229, 3.091, 9.916], [2.799, 7.662, 15.099], [7.074, 5.351, 5.37], [8.817, 5.601, 8.941], [0.484, 1.787, 16.258], [9.993, 3.36, 6.132], [0.668, 4.302, 9.803], [3.054, 3.605, 10.187], [3.708, 4.437, 5.845], [0.806, 9.521, 9.215], [3.584, 1.677, 6.453], [4.647, 8.494, 18.04], [7.146, 3.866, 6.038], [7.526, 1.523, 14.589], [2.804, 8.209, 10.007], [9.019, 9.912, 10.268], [1.225, 8.39, 10.298], [5.812, 2.971, 5.808], [0.934, 5.894, 18.666], [0.687, 7.037, 22.266], [7.69, 7.037, 22.259], [4.19, 0.418, 20.788], [5.939, 3.083, 21.889], [7.689, 0.42, 20.79], [5.939, 4.553, 20.496], [9.441, 7.082, 20.303], [9.438, 3.082, 21.895], [5.313, 10.797, 16.531], [6.188, 7.163, 18.16], [7.646, 0.322, 18.784], [3.948, 0.533, 14.558], [5.94, 7.081, 20.303], [9.44, 4.554, 20.504], [5.763, 2.045, 17.938], [2.532, 7.165, 16.664], [4.29, 0.572, 18.699], [9.181, 9.857, 17.933], [7.69, 5.668, 20.786], [7.685, 4.23, 22.316], [7.82, 5.061, 14.65], [0.69, 5.67, 20.791], [0.792, 3.562, 15.328], [1.087, 3.164, 18.338], [6.151, 6.118, 16.582], [2.632, 4.571, 18.174], [2.168, 1.491, 17.767], [0.263, 8.416, 18.33], [5.746, 3.384, 16.427], [2.436, 1.834, 20.306], [2.438, 9.806, 20.505], [9.573, 2.431, 18.053], [0.354, 0.609, 18.61], [5.551, 2.916, 10.401], [0.687, 0.42, 20.791], [5.941, 1.83, 20.306], [7.371, 4.52, 16.581], [2.435, 7.085, 20.308], [9.507, 10.218, 13.262], [4.189, 5.669, 20.787], [2.107, 3.76, 13.692], [4.191, 7.035, 22.261], [4.091, 5.874, 18.708], [9.438, 9.805, 20.5], [4.19, 4.228, 22.314], [9.687, 9.38, 15.786], [5.94, 9.803, 20.499], [9.378, 0.883, 14.897], [6.905, 0.799, 10.582], [7.782, 5.699, 18.573], [0.688, 1.788, 22.266], [10.388, 2.277, 13.716], [9.585, 6.682, 18.148], [2.439, 3.082, 21.891], [1.231, 8.023, 14.632], [7.688, 9.479, 22.316], [0.686, 9.48, 22.317], [7.999, 8.164, 17.971], [9.903, 6.818, 16.248], [2.219, 7.968, 18.356], [2.438, 8.333, 21.893], [4.19, 9.477, 22.315], [0.689, 4.23, 22.319], [9.517, 4.0, 16.716], [7.689, 1.788, 22.265], [3.037, 1.561, 15.962], [4.188, 1.786, 22.26], [2.439, 4.555, 20.502], [9.438, 1.834, 20.309], [5.939, 8.331, 21.889], [9.438, 8.332, 21.889], [0.812, 0.483, 12.323], [0.408, 3.937, 12.318], [7.559, 3.017, 18.159], [8.945, 8.634, 11.983], [7.195, 2.697, 12.338], [3.664, 9.067, 15.11], [8.787, 1.001, 16.828], [3.878, 4.368, 14.681], [2.406, 4.394, 16.223], [3.805, 2.95, 18.226]]}, "run_times": ["melt and quench of 2 cells with the learned potential PET-MAD, 64 runs (154 atoms): 1,735 to 4,875 s each on 4 vCPUs (AMD EPYC, Intel Xeon).", "r²SCAN relaxation, 128 runs (154 atoms): 93 to 988 s each on 16 vCPUs (AMD EPYC, Intel Xeon).", "HSE06 single point, 4 runs (154 atoms): 385 to 633 s each on 16 vCPUs (AMD EPYC, Intel Xeon)."]}